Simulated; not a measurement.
{"formula": "PdSeO3", "space_group": "C2/m", "property": "point defect", "of": {"defect": "O vacancy", "site": ["O", "8j", 0.2244, 0.3083, 0.7096]}, "method": {"name": "DD-RSH-CAM supercell at one k-point, with the atoms held where r²SCAN+rVV10 left them after a search in PBEsol, and corrected for its size", "program": "VASP 6.6.1, with our DFT code for the band gap and the permittivities, and pydefect 0.10.1 for the correction", "known_error": "Seven anion vacancies' levels were 0.2 eV from measured ones on average."}, "notes": ["VASP then ran DD-RSH-CAM on three of the defect's structures and on the perfect cell, with the atoms held. Those are the states that were stable in r²SCAN or might become so, and the hybrid hasn't tested any other charge. The valence-band top is the perfect cell's highest level, moved by r²SCAN's step from its k-point to the true top, and the gap of 3.7 eV is DD-RSH-CAM's by our DFT code. DD-RSH-CAM's share of exact exchange falls from 100% at short range to 20% at long range, which is the inverse of the crystal's electronic permittivity, and is half way between at 0.4 Å. Where a band edge is made of d levels whose shell isn't full, DD-RSH-CAM's gap can be far too wide: by 1 to 3 eV in the monoxides from MnO to NiO (Liu et al., 2020, J. Phys.: Condens. Matter 32, 015502). In our tests it is 0.7 eV too wide in TiO₂, whose shell is empty, and in LiCoO₂, whose cobalt has no moment, it is 6.5 eV where HSE06 gives 4.2."], "caution": "Some of these results are doubtful; see the notes after them.", "values": {"host_band_gap_eV": 3.73, "stable_charges": [1, 0], "further_charges_may_be_stable": true, "transition_levels": [{"charges": "+1/0", "above_valence_band_eV": 0.39, "below_conduction_band_eV": 3.35}]}, "structure": {"cell": {"a": 6.582, "b": 7.082, "c": 7.017, "beta": 117.35}, "sites": [["Pd", "4e", 0.25, 0.25, 0], ["Se", "4i", 0.1691, 0, 0.3556], ["O", "4i", 0.1136, 0, 0.8655], ["O", "8j", 0.2244, 0.3083, 0.7096]], "relaxed_in": "r²SCAN+rVV10", "starting_structure": "a calculated one from the Materials Project"}, "ground_state": {"method": "r²SCAN+rVV10", "program": "our DFT code", "energy_above_hull_meV_per_atom": 7, "magnetic_order": "none"}, "notes_on_the_results": {"notes": ["Charges from +2 to 0 were calculated, in a supercell of 50 atoms whose images lie 9.7 Å apart. There, at one mean-value k-point, away from Γ, VASP relaxed eight defect structures with PBEsol, and then, with r²SCAN+rVV10, the best at each charge that the defect held. A relaxation stops, often at its first step in the second functional, once it is predicted to gain under 4 meV more in the first or 8 meV in the second, and that gain is counted. One that runs out of steps may have up to 50 meV left. The size correction (after Kumagai and Oba) uses a static permittivity of 5.1 to 7.6 by axis. Of two sites it is on the one that is lowest at a charge of +2, by 0.64 eV in PBEsol. Its other charges were started only there, and on another site its levels may differ.", "As the Fermi level rises through the gap, the defect's charge goes from +1 to 0. (+1/0) lies 0.39 eV above the valence-band top and 3.35 eV below the conduction-band bottom. No negative state was found to be stable in the gap.", "Counting from the valence-band top, the study from r²SCAN+rVV10's energies, in HSE06's gap of 2.2 eV, has no level in the gap.", "At a charge of +1, with one unpaired electron and 51% of the atoms' spin on one Pd and one Se, its nearest Se (at first 1.68 Å away) moves about 0.65 Å inwards, and its nearest Pd (at first 2.01 Å away) moves about 0.1 Å inwards. At a charge of 0, its nearest Se (at first 1.68 Å away) moves about 0.75 Å inwards, and its nearest Pd (at first 2.01 Å away) moves about 0.05 Å inwards.", "At a charge of +1, DD-RSH-CAM leaves a force of 3.4 eV/Å, net of any in the perfect cell, on an atom, so that state might gain up to some tenths of an eV by relaxing.", "No run was made at a negative charge, since the search stops where PBEsol shows no level of the defect's own for more electrons, so such a state isn't ruled out.", "The remaining notes are on the crystal's structure and ground state.", "In our tests on compounds of Rh, Ir, Pd, Pt or Au with oxygen or a halogen, so narrow a gap in r²SCAN+rVV10 was typically 45 to 65% narrower than HSE06's, which may itself be too wide."]}, "run_times": {"this_property": ["Our DFT code, r²SCAN DFPT permittivity and Born charges with their ground state (10 atoms, 288 k-points, further k-points of its own for the field's response): 62 s on 16 vCPUs (AMD EPYC).", "Our DFT code, RPA@r²SCAN dielectric matrix at one q-point with its ground state (10 atoms, 9 k-points, 1,304 empty bands, 150 eV screening cutoff): 19 s on 16 vCPUs (AMD EPYC).", "Our DFT code, DD-RSH-CAM single point (10 atoms, 128 k-points): 76 s on 16 vCPUs (AMD EPYC).", "Our DFT code, DD-RSH-CAM's screened stand-in single point with band energies (10 atoms, 128 k-points, bands at 2 k-points): 99 s on 16 vCPUs (AMD EPYC).", "Our DFT code, r²SCAN single point, 2 runs (10 atoms): 7 s (64 k-points) and 10 s (288 k-points) on 4 vCPUs (AMD EPYC).", "Our DFT code, r²SCAN single point with band energies (10 atoms, 144 k-points, bands at 258 k-points): 8 s on 16 vCPUs (AMD EPYC).", "Our DFT code, r²SCAN single point with band energies, 2 runs (10 atoms, 144 k-points): 7 s (bands at 22 k-points) and 11 s (bands at 4 k-points) on 4 vCPUs.", "Our DFT code, HSE06 single point with band energies (10 atoms, 128 k-points, bands at 2 k-points): 52 s on 16 vCPUs (AMD EPYC).", "Our DFT code, r²SCAN DFPT Γ-point phonons, permittivity and Born charges with their ground state (10 atoms, 288 k-points, further k-points of its own for the field's response): 3.7 min on 16 vCPUs (Intel Xeon).", "pydefect, finite-size charge corrections, 9 runs: 2 to 4 s each on 4 vCPUs, summing to 25 s.", "Its runs, timed or not, include those on the perfect crystal, and the semilocal search for the defect's structures."]}}